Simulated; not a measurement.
{"formula": "ScNiB4", "space_group": "Pbam", "property": "electric field gradients and quadrupole couplings", "method": {"name": "r²SCAN", "program": "our DFT code", "known_error": "In our tests on 74 crystals, 83 quadrupole couplings of various elements lay typically 10% from the measured ones, and within 25% four times in five, though small ones can be far off."}, "notes": ["The gradients are for atoms at rest. Vzz is the tensor's principal value of largest size. A coupling is the size of eQVzz/h, for the isotope's tabulated quadrupole moment Q (Stone, IAEA, INDC(NDS)-0833, 2021). A site's number counts its element's sites in the structure's order.", "The gradient at Ni is less sure than the known error says. In our repeats of gradients over 0.3 × 10²¹ V/m² that passed our other checks, our DFT code's and VASP's sizes differed by over a quarter at 17 of 48 sites of Ni and 12 of 44 of Ir, against 4% of all others."], "caution": "Some of these results are doubtful; see the notes after them.", "structure": {"cell": {"a": 5.776, "b": 11.199, "c": 3.236}, "sites": [["Sc", "4g", 0.127, 0.1504, 0], ["Ni", "4g", 0.1346, 0.4116, 0], ["B", "4h", 0.0211, 0.6937, 0.5], ["B", "4h", 0.1159, 0.5488, 0.5], ["B", "4h", 0.1343, 0.9675, 0.5], ["B", "4h", 0.211, 0.8136, 0.5]], "relaxed_in": "r²SCAN", "starting_structure": "a calculated one from the Materials Project"}, "values": {"sites": {"Sc": {"Vzz_1e21_V_per_m2": 0.48, "asymmetry": 0.7, "isotope": "45Sc", "quadrupole_coupling_size_MHz": 2.54, "highest_NQR_line_MHz": 0.516}, "Ni": {"Vzz_1e21_V_per_m2": 3.66, "asymmetry": 0.31, "isotope": "61Ni", "quadrupole_coupling_size_MHz": 14.3, "highest_NQR_line_MHz": 7.29}, "B1": {"Vzz_1e21_V_per_m2": 1.12, "asymmetry": 0.29, "Vzz_axis": "along c", "isotope": "11B", "quadrupole_coupling_size_MHz": 1.1, "highest_NQR_line_MHz": 0.559}, "B2": {"Vzz_1e21_V_per_m2": 1.32, "asymmetry": 0.24, "Vzz_axis": "along c", "isotope": "11B", "quadrupole_coupling_size_MHz": 1.3, "highest_NQR_line_MHz": 0.654}, "B3": {"Vzz_1e21_V_per_m2": 1.17, "asymmetry": 0.2, "Vzz_axis": "along c", "isotope": "11B", "quadrupole_coupling_size_MHz": 1.15, "highest_NQR_line_MHz": 0.58}, "B4": {"Vzz_1e21_V_per_m2": 1.03, "asymmetry": 0.13, "Vzz_axis": "along c", "isotope": "11B", "quadrupole_coupling_size_MHz": 1.01, "highest_NQR_line_MHz": 0.508}}}, "ground_state": {"method": "r²SCAN", "program": "our DFT code", "energy_above_hull_meV_per_atom": 0, "magnetic_order": "none"}, "notes_on_the_results": {"notes": ["By Löwdin's projections, B1's p orbital along the axis of Vzz holds 0.87 electrons, and the two across it 0.91 each on average; B2's p orbital along the axis of Vzz holds 0.87 electrons, and the two across it 0.91 each on average; B3's p orbital along the axis of Vzz holds 0.87 electrons, and the two across it 0.91 each on average. These counts move charge from anions to cations, so they compare only between sites with like neighbours, and to about 0.03 electron. So small an imbalance says little about the gradient.", "At Sc and Ni, a coarser mesh of k-points may change the gradient by up to a quarter, or by 0.04 × 10²¹ V/m² where it is small."]}, "run_times": {"this_property": ["Our DFT code, r²SCAN single point with electric field gradients, 2 runs (24 atoms): 9 s (396 k-points) and 18 s (896 k-points) on 16 vCPUs (AMD EPYC).", "Our DFT code, r²SCAN single point (24 atoms, 396 k-points): 23 s on 16 vCPUs (Intel Xeon).", "Together these used 13 vCPU-minutes."]}}